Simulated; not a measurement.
{"series": "On fluorides and fluorinated surfaces, Htfac hands one tfac to a metal atom, and leaves with one of the surface's halogen atoms", "what_changes": "the surface", "about": "These values are gathered from the members' own records, and the series may have further members that aren't given here. A pair of members is compared in the methods that have both. The methods disagree on it if two put it in opposite orders, each by more than any stated margin, and it's otherwise too close to tell if one is within that margin. Signs are counted likewise. A percentage is null where the mean size is within the margin. Agreement between methods doesn't show that they're right.", "quantities": [{"quantity": "the barrier from the lowest earlier minimum on the surface to the saddle, in eV", "methods_and_checks": ["A model of a step in thermal atomic layer etching. Materials and reagents are varied systematically, so this pair needn't be a known or workable etch. A star marks what is bound to the surface. Each gas is the one written molecule, though some would condense or form dimers, as those of Al and Ga do strongly. Plane-wave PAW DFT on slabs in the DFT code, with no zero-point terms. A learned potential proposed the structures, r²SCAN+rVV10 converged them, and any other method is a single point on those. This sort missed our check against the temperatures at which chlorosilanes begin to exchange Cl for F on fluoride powders, which tests only an order. Over 14 cases, the path's highest point over the free reagent in r²SCAN+rVV10 put 16 of 22 like pairs (73%) in the measured order, where the mark was 75% and chance gives 50%. No other reagent or sort of surface was tested. Si(CH₃)₄, which doesn't react, lay above SiCl₄ on 5 of the 5 fluorides that have both values, where the mark was 5 of 6. No single step's measured barrier was found. RPBE has no dispersion term, so can put a state that dispersion binds, as it does a large adsorbed molecule, far too high. The methods' agreement is therefore also counted without it. A search with twice the effort and another seed led DFT to a highest saddle or a product over 0.1 eV lower in 8 of 28 repeated cases (by up to 1.19 eV), and to another sort of outcome in 3. On bare oxides alone, it found a lower one in 4 of 7. "], "members": [{"member": "LiF(100)", "note": "F* + Htfac → tfac* + HF. tfac is trifluoroacetylacetonate. H goes to a bridging F that isn't bonded to that Li atom. No path was converged up to one of its minima, so a higher saddle may lie there. Once the gas had left, the ligand moved to another atom. Its path's highest saddle is another motion's."}, {"member": "fluorinated monoclinic HfO₂(-111), with 18.3 F per nm²", "note": "F* + Htfac → tfac* + HF. tfac is trifluoroacetylacetonate. H goes to a terminal F of the same Hf atom. It's on the prepared surface, which can rebuild to a lower form. Its own record lists a doubt. It counts from the gas bound at another site. ", "r²SCAN+rVV10": 1.41, "HSE06-D3(BJ)": 1.35, "rev-vdW-DF2": 1.31, "RPBE": 1.4, "ωB97M-V": 1.34}, {"member": "fluorinated wurtzite ZnO(10-10), with 11.9 F per nm²", "note": "F* + Htfac → tfac* + HF. tfac is trifluoroacetylacetonate. H goes to a bridging F of the same Zn atom. The path starts after a move of one of the surface's F, whose barrier is unknown. In r²SCAN+rVV10 this path's own products lie 0.2 eV above the saddle. No path was converged up to one of its minima, so a higher saddle may lie there. It's on the prepared surface, which can rebuild to a lower form. Its own record lists a doubt. It counts from the gas bound at another site.", "r²SCAN+rVV10": 0.49, "HSE06-D3(BJ)": 0.48, "rev-vdW-DF2": 0.46, "RPBE": 0.5, "ωB97M-V": 0.54}, {"member": "fluorinated β-Ga₂O₃(010), with 11.6 F per nm²", "note": "F* + Htfac → tfac* + HF. tfac is trifluoroacetylacetonate. H goes to a terminal F that isn't bonded to that Ga atom. It's on the prepared surface, which can rebuild to a lower form. No path was found."}, {"member": "α-cristobalite SiO₂(101) with 4.9 F per nm²", "note": "F* + Htfac → tfac* + HF. tfac is trifluoroacetylacetonate. H goes to a terminal F of the same Si atom. In r²SCAN+rVV10 this path's own products lie 0.3 eV above the saddle. Its own record lists a doubt.", "r²SCAN+rVV10": 1.28, "HSE06-D3(BJ)": 1.35, "rev-vdW-DF2": 1.32, "RPBE": 1.6, "ωB97M-V": 1.27}], "agreement": {"margin": 0.03, "all methods but RPBE": {"on_each_member's_sign": {"agree": 3, "disagree": 0}, "on_each_pair's_order": {"agree": 2, "disagree": 0, "too_close_to_tell": 1}}, "all methods": {"on_each_member's_sign": {"agree": 3, "disagree": 0}, "on_each_pair's_order": {"agree": 2, "disagree": 1}}, "HSE06-D3(BJ) against r²SCAN+rVV10": {"on_each_member's_sign": {"agree": 3, "disagree": 0}, "on_each_pair's_order": {"agree": 2, "disagree": 0, "too_close_to_tell": 1}, "mean_difference": 0.0, "mean_absolute_difference_as_percent_of_the_mean_size": 4.4, "mean_absolute_difference_in_changes_between_members_as_percent_of_their_mean_size": 14.1}, "rev-vdW-DF2 against r²SCAN+rVV10": {"on_each_member's_sign": {"agree": 3, "disagree": 0}, "on_each_pair's_order": {"agree": 2, "disagree": 0, "too_close_to_tell": 1}, "mean_difference": -0.03, "mean_absolute_difference_as_percent_of_the_mean_size": 5.3, "mean_absolute_difference_in_changes_between_members_as_percent_of_their_mean_size": 15.2}, "ωB97M-V against r²SCAN+rVV10": {"on_each_member's_sign": {"agree": 3, "disagree": 0}, "on_each_pair's_order": {"agree": 3, "disagree": 0}, "mean_difference": -0.01, "mean_absolute_difference_as_percent_of_the_mean_size": 4.1, "mean_absolute_difference_in_changes_between_members_as_percent_of_their_mean_size": 13.0}, "RPBE against r²SCAN+rVV10": {"on_each_member's_sign": {"agree": 3, "disagree": 0}, "on_each_pair's_order": {"agree": 2, "disagree": 1}, "mean_difference": 0.107, "mean_absolute_difference_as_percent_of_the_mean_size": 10.7, "mean_absolute_difference_in_changes_between_members_as_percent_of_their_mean_size": 35.9}}}, {"quantity": "the saddle's energy from the gas, in eV", "methods_and_checks": ["A model of a step in thermal atomic layer etching. Materials and reagents are varied systematically, so this pair needn't be a known or workable etch. A star marks what is bound to the surface. Each gas is the one written molecule, though some would condense or form dimers, as those of Al and Ga do strongly. Plane-wave PAW DFT on slabs in the DFT code, with no zero-point terms. A learned potential proposed the structures, r²SCAN+rVV10 converged them, and any other method is a single point on those. This sort missed our check against the temperatures at which chlorosilanes begin to exchange Cl for F on fluoride powders, which tests only an order. Over 14 cases, the path's highest point over the free reagent in r²SCAN+rVV10 put 16 of 22 like pairs (73%) in the measured order, where the mark was 75% and chance gives 50%. No other reagent or sort of surface was tested. Si(CH₃)₄, which doesn't react, lay above SiCl₄ on 5 of the 5 fluorides that have both values, where the mark was 5 of 6. No single step's measured barrier was found. RPBE has no dispersion term, so can put a state that dispersion binds, as it does a large adsorbed molecule, far too high. The methods' agreement is therefore also counted without it. A search with twice the effort and another seed led DFT to a highest saddle or a product over 0.1 eV lower in 8 of 28 repeated cases (by up to 1.19 eV), and to another sort of outcome in 3. On bare oxides alone, it found a lower one in 4 of 7. "], "members": [{"member": "LiF(100)", "note": "F* + Htfac → tfac* + HF. tfac is trifluoroacetylacetonate. H goes to a bridging F that isn't bonded to that Li atom. No path was converged up to one of its minima, so a higher saddle may lie there. Once the gas had left, the ligand moved to another atom. Its path's highest saddle is another motion's."}, {"member": "fluorinated monoclinic HfO₂(-111), with 18.3 F per nm²", "note": "F* + Htfac → tfac* + HF. tfac is trifluoroacetylacetonate. H goes to a terminal F of the same Hf atom. It's on the prepared surface, which can rebuild to a lower form. Its own record lists a doubt.", "r²SCAN+rVV10": 0.3, "HSE06-D3(BJ)": 0.32, "rev-vdW-DF2": 0.54, "RPBE": 1.93, "ωB97M-V": 0.19}, {"member": "fluorinated wurtzite ZnO(10-10), with 11.9 F per nm²", "note": "F* + Htfac → tfac* + HF. tfac is trifluoroacetylacetonate. H goes to a bridging F of the same Zn atom. The path starts after a move of one of the surface's F, whose barrier is unknown. In r²SCAN+rVV10 this path's own products lie 0.2 eV above the saddle. No path was converged up to one of its minima, so a higher saddle may lie there. It's on the prepared surface, which can rebuild to a lower form. Its own record lists a doubt.", "r²SCAN+rVV10": -0.63, "HSE06-D3(BJ)": -0.33, "rev-vdW-DF2": -0.23, "RPBE": 1.17, "ωB97M-V": -0.5}, {"member": "fluorinated β-Ga₂O₃(010), with 11.6 F per nm²", "note": "F* + Htfac → tfac* + HF. tfac is trifluoroacetylacetonate. H goes to a terminal F that isn't bonded to that Ga atom. It's on the prepared surface, which can rebuild to a lower form. No path was found."}, {"member": "α-cristobalite SiO₂(101) with 4.9 F per nm²", "note": "F* + Htfac → tfac* + HF. tfac is trifluoroacetylacetonate. H goes to a terminal F of the same Si atom. In r²SCAN+rVV10 this path's own products lie 0.3 eV above the saddle. Its own record lists a doubt.", "r²SCAN+rVV10": 0.68, "HSE06-D3(BJ)": 0.84, "rev-vdW-DF2": 0.87, "RPBE": 1.87, "ωB97M-V": 0.67}], "agreement": {"margin": 0.03, "all methods but RPBE": {"on_each_member's_sign": {"agree": 3, "disagree": 0}, "on_each_pair's_order": {"agree": 3, "disagree": 0}}, "all methods": {"on_each_member's_sign": {"agree": 2, "disagree": 1}, "on_each_pair's_order": {"agree": 2, "disagree": 1}}, "HSE06-D3(BJ) against r²SCAN+rVV10": {"on_each_member's_sign": {"agree": 3, "disagree": 0}, "on_each_pair's_order": {"agree": 3, "disagree": 0}, "mean_difference": 0.16, "mean_absolute_difference_as_percent_of_the_mean_size": 29.8, "mean_absolute_difference_in_changes_between_members_as_percent_of_their_mean_size": 21.4}, "rev-vdW-DF2 against r²SCAN+rVV10": {"on_each_member's_sign": {"agree": 3, "disagree": 0}, "on_each_pair's_order": {"agree": 3, "disagree": 0}, "mean_difference": 0.277, "mean_absolute_difference_as_percent_of_the_mean_size": 51.6, "mean_absolute_difference_in_changes_between_members_as_percent_of_their_mean_size": 16.0}, "ωB97M-V against r²SCAN+rVV10": {"on_each_member's_sign": {"agree": 3, "disagree": 0}, "on_each_pair's_order": {"agree": 3, "disagree": 0}, "mean_difference": 0.00333, "mean_absolute_difference_as_percent_of_the_mean_size": 15.5, "mean_absolute_difference_in_changes_between_members_as_percent_of_their_mean_size": 18.3}, "RPBE against r²SCAN+rVV10": {"on_each_member's_sign": {"agree": 2, "disagree": 1}, "on_each_pair's_order": {"agree": 2, "disagree": 1}, "mean_difference": 1.54, "mean_absolute_difference_as_percent_of_the_mean_size": 287.0, "mean_absolute_difference_in_changes_between_members_as_percent_of_their_mean_size": 46.6}}}, {"quantity": "the adsorption energy, in eV", "methods_and_checks": ["A model of a step in thermal atomic layer etching. Materials and reagents are varied systematically, so this pair needn't be a known or workable etch. A star marks what is bound to the surface. Each gas is the one written molecule, though some would condense or form dimers, as those of Al and Ga do strongly. Plane-wave PAW DFT on slabs in the DFT code, with no zero-point terms. A learned potential proposed the structures, r²SCAN+rVV10 converged them, and any other method is a single point on those. This sort missed our check against the temperatures at which chlorosilanes begin to exchange Cl for F on fluoride powders, which tests only an order. Over 14 cases, the path's highest point over the free reagent in r²SCAN+rVV10 put 16 of 22 like pairs (73%) in the measured order, where the mark was 75% and chance gives 50%. No other reagent or sort of surface was tested. Si(CH₃)₄, which doesn't react, lay above SiCl₄ on 5 of the 5 fluorides that have both values, where the mark was 5 of 6. No single step's measured barrier was found. RPBE has no dispersion term, so can put a state that dispersion binds, as it does a large adsorbed molecule, far too high. The methods' agreement is therefore also counted without it. A search with twice the effort and another seed led DFT to a highest saddle or a product over 0.1 eV lower in 8 of 28 repeated cases (by up to 1.19 eV), and to another sort of outcome in 3. On bare oxides alone, it found a lower one in 4 of 7. "], "members": [{"member": "LiF(100)", "note": "F* + Htfac → tfac* + HF. tfac is trifluoroacetylacetonate. Once the gas had left, the ligand moved to another atom. Its own record lists a doubt.", "r²SCAN+rVV10": -0.76, "HSE06-D3(BJ)": -0.78, "rev-vdW-DF2": -0.51, "RPBE": 0.45, "ωB97M-V": -0.72}, {"member": "fluorinated monoclinic HfO₂(-111), with 18.3 F per nm²", "note": "F* + Htfac → tfac* + HF. tfac is trifluoroacetylacetonate. It's on the prepared surface, which can rebuild to a lower form. Its own record lists a doubt. ", "r²SCAN+rVV10": -1.11, "HSE06-D3(BJ)": -1.03, "rev-vdW-DF2": -0.77, "RPBE": 0.53, "ωB97M-V": -1.15}, {"member": "fluorinated wurtzite ZnO(10-10), with 11.9 F per nm²", "note": "F* + Htfac → tfac* + HF. tfac is trifluoroacetylacetonate. It's on the prepared surface, which can rebuild to a lower form. Its own record lists a doubt.", "r²SCAN+rVV10": -1.12, "HSE06-D3(BJ)": -0.81, "rev-vdW-DF2": -0.7, "RPBE": 0.66, "ωB97M-V": -1.03}, {"member": "fluorinated β-Ga₂O₃(010), with 11.6 F per nm²", "note": "F* + Htfac → tfac* + HF. tfac is trifluoroacetylacetonate. It's on the prepared surface, which can rebuild to a lower form.", "r²SCAN+rVV10": -1.81, "HSE06-D3(BJ)": -1.59, "rev-vdW-DF2": -1.42, "RPBE": -0.14, "ωB97M-V": -1.8}, {"member": "α-cristobalite SiO₂(101) with 4.9 F per nm²", "note": "F* + Htfac → tfac* + HF. tfac is trifluoroacetylacetonate. Its own record lists a doubt.", "r²SCAN+rVV10": -0.59, "HSE06-D3(BJ)": -0.5, "rev-vdW-DF2": -0.45, "RPBE": 0.27, "ωB97M-V": -0.59}], "agreement": {"margin": 0.03, "all methods but RPBE": {"on_each_member's_sign": {"agree": 5, "disagree": 0}, "on_each_pair's_order": {"agree": 8, "disagree": 0, "too_close_to_tell": 2}}, "all methods": {"on_each_member's_sign": {"agree": 1, "disagree": 4}, "on_each_pair's_order": {"agree": 4, "disagree": 5, "too_close_to_tell": 1}}, "HSE06-D3(BJ) against r²SCAN+rVV10": {"on_each_member's_sign": {"agree": 5, "disagree": 0}, "on_each_pair's_order": {"agree": 8, "disagree": 0, "too_close_to_tell": 2}, "mean_difference": 0.136, "mean_absolute_difference_as_percent_of_the_mean_size": 13.4, "mean_absolute_difference_in_changes_between_members_as_percent_of_their_mean_size": 28.6}, "rev-vdW-DF2 against r²SCAN+rVV10": {"on_each_member's_sign": {"agree": 5, "disagree": 0}, "on_each_pair's_order": {"agree": 9, "disagree": 0, "too_close_to_tell": 1}, "mean_difference": 0.308, "mean_absolute_difference_as_percent_of_the_mean_size": 28.6, "mean_absolute_difference_in_changes_between_members_as_percent_of_their_mean_size": 25.0}, "ωB97M-V against r²SCAN+rVV10": {"on_each_member's_sign": {"agree": 5, "disagree": 0}, "on_each_pair's_order": {"agree": 9, "disagree": 0, "too_close_to_tell": 1}, "mean_difference": 0.02, "mean_absolute_difference_as_percent_of_the_mean_size": 3.3, "mean_absolute_difference_in_changes_between_members_as_percent_of_their_mean_size": 10.7}, "RPBE against r²SCAN+rVV10": {"on_each_member's_sign": {"agree": 1, "disagree": 4}, "on_each_pair's_order": {"agree": 4, "disagree": 5, "too_close_to_tell": 1}, "mean_difference": 1.43, "mean_absolute_difference_as_percent_of_the_mean_size": 132.8, "mean_absolute_difference_in_changes_between_members_as_percent_of_their_mean_size": 82.1}}}, {"quantity": "the reaction energy, in eV", "methods_and_checks": ["A model of a step in thermal atomic layer etching. Materials and reagents are varied systematically, so this pair needn't be a known or workable etch. A star marks what is bound to the surface. Each gas is the one written molecule, though some would condense or form dimers, as those of Al and Ga do strongly. Plane-wave PAW DFT on slabs in the DFT code, with no zero-point terms. A learned potential proposed the structures, r²SCAN+rVV10 converged them, and any other method is a single point on those. This sort missed our check against the temperatures at which chlorosilanes begin to exchange Cl for F on fluoride powders, which tests only an order. Over 14 cases, the path's highest point over the free reagent in r²SCAN+rVV10 put 16 of 22 like pairs (73%) in the measured order, where the mark was 75% and chance gives 50%. No other reagent or sort of surface was tested. Si(CH₃)₄, which doesn't react, lay above SiCl₄ on 5 of the 5 fluorides that have both values, where the mark was 5 of 6. No single step's measured barrier was found. RPBE has no dispersion term, so can put a state that dispersion binds, as it does a large adsorbed molecule, far too high. The methods' agreement is therefore also counted without it. A search with twice the effort and another seed led DFT to a highest saddle or a product over 0.1 eV lower in 8 of 28 repeated cases (by up to 1.19 eV), and to another sort of outcome in 3. On bare oxides alone, it found a lower one in 4 of 7. "], "members": [{"member": "LiF(100)", "note": "F* + Htfac → tfac* + HF. tfac is trifluoroacetylacetonate. Once the gas had left, the ligand moved to another atom. Its own record lists a doubt.", "r²SCAN+rVV10": 0.89, "HSE06-D3(BJ)": 0.66, "rev-vdW-DF2": 0.91, "RPBE": 1.26, "ωB97M-V": 0.81}, {"member": "fluorinated monoclinic HfO₂(-111), with 18.3 F per nm²", "note": "F* + Htfac → tfac* + HF. tfac is trifluoroacetylacetonate. It's on the prepared surface, which can rebuild to a lower form. Its own record lists a doubt.", "r²SCAN+rVV10": -0.29, "HSE06-D3(BJ)": -0.39, "rev-vdW-DF2": -0.06, "RPBE": 1.01, "ωB97M-V": -0.44}, {"member": "fluorinated wurtzite ZnO(10-10), with 11.9 F per nm²", "note": "F* + Htfac → tfac* + HF. tfac is trifluoroacetylacetonate. It's on the prepared surface, which can rebuild to a lower form. The surface after is in the lowest form that was found with the ligand on that atom, and not the path's own. In that form, 1 of the surface's own O has changed site. That state's energy includes this, on which the methods can differ much. Its own record lists a doubt.", "r²SCAN+rVV10": -0.95, "rev-vdW-DF2": -0.59, "RPBE": 0.61, "HSE06-D3(BJ)": -0.75, "ωB97M-V": -1.04}, {"member": "fluorinated β-Ga₂O₃(010), with 11.6 F per nm²", "note": "F* + Htfac → tfac* + HF. tfac is trifluoroacetylacetonate. It's on the prepared surface, which can rebuild to a lower form. The surface after is in the lowest form that was found with the ligand on that atom, and not the path's own.", "r²SCAN+rVV10": -0.88, "rev-vdW-DF2": -0.59, "RPBE": 0.31, "HSE06-D3(BJ)": -0.79, "ωB97M-V": -0.93}, {"member": "α-cristobalite SiO₂(101) with 4.9 F per nm²", "note": "F* + Htfac → tfac* + HF. tfac is trifluoroacetylacetonate. The surface after is in the lowest form that was found with the ligand on that atom, and not the path's own. Its own record lists a doubt.", "r²SCAN+rVV10": 0.64, "rev-vdW-DF2": 0.67, "RPBE": 1.37, "HSE06-D3(BJ)": 0.61, "ωB97M-V": 0.52}], "agreement": {"margin": 0.03, "all methods but RPBE": {"on_each_member's_sign": {"agree": 5, "disagree": 0}, "on_each_pair's_order": {"agree": 9, "disagree": 1}}, "all methods": {"on_each_member's_sign": {"agree": 2, "disagree": 3}, "on_each_pair's_order": {"agree": 8, "disagree": 2}}, "HSE06-D3(BJ) against r²SCAN+rVV10": {"on_each_member's_sign": {"agree": 5, "disagree": 0}, "on_each_pair's_order": {"agree": 9, "disagree": 1}, "mean_difference": -0.014, "mean_absolute_difference_as_percent_of_the_mean_size": 17.8, "mean_absolute_difference_in_changes_between_members_as_percent_of_their_mean_size": 20.2}, "rev-vdW-DF2 against r²SCAN+rVV10": {"on_each_member's_sign": {"agree": 5, "disagree": 0}, "on_each_pair's_order": {"agree": 9, "disagree": 0, "too_close_to_tell": 1}, "mean_difference": 0.186, "mean_absolute_difference_as_percent_of_the_mean_size": 25.5, "mean_absolute_difference_in_changes_between_members_as_percent_of_their_mean_size": 18.1}, "ωB97M-V against r²SCAN+rVV10": {"on_each_member's_sign": {"agree": 5, "disagree": 0}, "on_each_pair's_order": {"agree": 10, "disagree": 0}, "mean_difference": -0.098, "mean_absolute_difference_as_percent_of_the_mean_size": 13.4, "mean_absolute_difference_in_changes_between_members_as_percent_of_their_mean_size": 4.6}, "RPBE against r²SCAN+rVV10": {"on_each_member's_sign": {"agree": 2, "disagree": 3}, "on_each_pair's_order": {"agree": 8, "disagree": 2}, "mean_difference": 1.03, "mean_absolute_difference_as_percent_of_the_mean_size": 141.1, "mean_absolute_difference_in_changes_between_members_as_percent_of_their_mean_size": 56.7}}}]}